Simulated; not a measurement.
{"molecule": "CClBr", "what": "The cross section and rate for the ionisation of bromochloromethylene by electrons, with its polarisability, in the gas", "formula": "CBrCl", "about": "Each species is calculated as one molecule in vacuum, in its lowest form found. Molecules are chosen to fill series, and some have never been made.", "series": ["The ions of MClBr, in the gas", "The ions of CBrX, in the gas", "The ions of CClX, in the gas", "The ions of CHₙClBr, in the gas", "The ions of CFₙClBr, in the gas", "The ions of CClₙBr, in the gas", "The ions of CCl₂₋ₙBrₙ, in the gas", "The ions of CClBrₙ, in the gas", "The ions of CClBrIₙ, in the gas"], "method": {"structure": "The lowest form found of the neutral, a singlet, from starts that the learned potential OrbMol-v2 proposed. It was relaxed in ωB97X-D3(BJ), in PySCF.", "cross_section": "The binary-encounter-Bethe (BEB) model of Kim and Rudd (Phys. Rev. A 50, 3954), a formula with no fitted constant, on the binding and kinetic energies of Hartree–Fock orbitals from PySCF 2.15.1. Those are in def2-TZVP. The level with the largest share (94%) of the orbital that ωB97X-D3(BJ)'s ion lacks is moved to ωB97M-V's vertical ionisation energy, as is any that lies above that, and the others keep Hartree–Fock's energies, which are often too deep. The rates depend strongly on those levels, so they're rougher than the peak. It's the total over all the ions that a collision gives, but leaves out excitation followed by autoionisation. Orbitals of like energies are listed together. Atoms beyond Ne have that basis uncontracted, and SBKJC core potentials, after Huo and Kim (Chem. Phys. Lett. 319, 576). Ionisation from those cores is left out.", "on_G₀W₀'s_levels": "The same sum, on ωB97X-D3(BJ)'s orbitals in that basis, with their binding energies from PySCF's G₀W₀ (density-fitted, by analytic continuation), and with no level moved. Each estimates a band of the photoelectron spectrum, without spin–orbit coupling, though beyond about 20 eV a real band often breaks up into satellites. Levels that DFT puts deeper than 40 eV only keep DFT's energies, and are marked so. A level's make-up is Löwdin's, in the free atoms' orbitals.", "dipole_and_polarisability": "ωB97M-V without its VV10 term, in PySCF, with all electrons in x2c-TZVPPall and diffuse functions. The polarisability is the electronic part alone, from the dipole in small static fields."}, "checks_against_measurements": ["On 13 measured peak cross sections of main-group molecules (etchants, CO2 and halides of Si, Ga, Ge and Sn), BEB on Hartree–Fock's levels is off by a mean of 1.54 Å² (20.6%), and it misses the limits that were set beforehand (20% in values, 50% in their differences, and 85% of those with the right sign). Its mean signed error is -9.8%, and its largest is 3.71 Å². Its differences between related molecules are 38% off, and 10 of the 11 that are clearly not zero have the right sign. On those 13, BEB on G₀W₀'s levels is off by 22.7%, and misses the limits too. On 7 more (alcohols, oxides of nitrogen and C2H2), which are too few to judge, the two are off by 12.5% and 20.6%, or 16.1% and 19.5% with a rough value for SiMe4.", "The rates, and the cross sections away from the peak, aren't checked.", "On 240 measured photoelectron bands up to 20 eV, of 50 small closed-shell molecules with no metal (matched in order), G₀W₀ is off by a mean of 0.24 eV (1.6%) and at most 1.0 eV, which passes the limit of 3% that was set beforehand. On 58 measured first bands of closed shells, many with heavy atoms, G₀W₀ is off by a mean of 0.15 eV (1.3%) and at most 0.5 eV, which passes the limit of 3% that was set beforehand. Radicals' aren't checked.", "On 16 measured polarisabilities (of hydrides, halides, three metallocenes and OsO4), ωB97M-V is off by a mean of 0.31 Å³ (3.6%), which passes the limit of 6% that was set beforehand, as do its trends. Its mean signed error is -2.2%, and its largest is 0.93 Å³. Its differences between related molecules are 11% off, and 23 of the 23 that are clearly not zero have the right sign."], "vertical_ionisation_energy_eV": {"ωB97M-V": 9.77, "PBE0-D3(BJ)": 9.62, "r²SCAN-D4": 9.51, "B2GP-PLYP-D3(BJ)": 9.64, "CCSD(T)": 9.76}, "Hartree–Fock_orbitals_[binding_eV,kinetic_eV,electrons]": [[10.5, 30.9, 2, "moved to the ionisation energy"], [11.9, 22.8, 2], [12.2, 19.6, 2], [14.7, 21.5, 2], [15.4, 24.0, 2], [16.1, 25.8, 2], [21.7, 32.1, 2], [29.4, 15.5, 2], [32.9, 19.0, 2], [310.4, 436.7, 2]], "BEB_cross_section_Å²": {"10 eV": 0.0311, "12 eV": 0.336, "15 eV": 1.36, "20 eV": 3.45, "30 eV": 6.2, "50 eV": 8.33, "70 eV": 8.67, "100 eV": 8.28, "200 eV": 6.38, "500 eV": 3.64, "1000 eV": 2.18}, "its_peak": {"eV": 68, "Å²": 8.67}, "BEB_rate_coefficient_for_Maxwellian_electrons_m³_per_s": {"kT = 2 eV": {"value": 2.2e-16, "with_the_methods'_highest_and_lowest_ionisation_energies": [2.2e-16, 2.5e-16]}, "kT = 3 eV": {"value": 1.9e-15, "with_the_methods'_highest_and_lowest_ionisation_energies": [1.9e-15, 2e-15]}, "kT = 5 eV": {"value": 1.2e-14, "with_the_methods'_highest_and_lowest_ionisation_energies": [1.2e-14, 1.3e-14]}, "kT = 10 eV": {"value": 6.3e-14, "with_the_methods'_highest_and_lowest_ionisation_energies": [6.3e-14, 6.4e-14]}}, "on_G₀W₀'s_levels": {"G₀W₀_levels_[binding_eV,kinetic_eV,electrons,make-up]": [[9.9, 32.8, 2, "35% C 2p, 26% Br 4p"], [11.4, 22.7, 2, "66% Br 4p, 32% Cl 3p"], [11.8, 20.3, 2, "74% Br 4p, 24% Cl 3p"], [14.1, 22.7, 4, "57% Cl 3p, 22% C 2p"], [15.3, 26.3, 2, "33% Cl 3p, 32% Br 4p"], [19.6, 32.6, 2, "31% C 2s, 27% Cl 3p"], [25.3, 15.6, 2, "63% Br 4s"], [28.0, 19.3, 2, "52% Cl 3s, 22% C 2s"], [283.8, 435.9, 2, "100% C 1s", "DFT's"]], "BEB_cross_section_Å²": {"10 eV": 0.0173, "12 eV": 0.386, "15 eV": 1.58, "20 eV": 3.86, "30 eV": 6.86, "50 eV": 9.12, "70 eV": 9.42, "100 eV": 8.96, "200 eV": 6.85, "500 eV": 3.9, "1000 eV": 2.33}, "its_peak": {"eV": 67, "Å²": 9.43}, "BEB_rate_coefficient_for_Maxwellian_electrons_m³_per_s": {"kT = 2 eV": 2.5e-16, "kT = 3 eV": 2.1e-15, "kT = 5 eV": 1.4e-14, "kT = 10 eV": 6.9e-14}, "agreement": "Its first level, at 9.87 eV, is 1% above ωB97M-V's vertical ionisation energy without its spin–orbit shift. Its peak is 9% above that on Hartree–Fock's levels, and its rate at kT = 3 eV is 12% above theirs."}, "in_ωB97M-V": {"dipole_moment_D": 1.15, "mean_polarisability_Å³": 7.66}, "atoms_in_ωB97X-D3(BJ)_Å": "C 0.000 0.000 0.000; Cl 1.297 -1.093 0.049; Br -0.282 0.713 1.714", "run_times": ["ωB97X-D3(BJ) relaxations of a neutral species, with its vibrations, and its single points in four functionals and with spin–orbit coupling, and its ions at that structure, its Hartree–Fock orbitals and its dipole in small fields, in PySCF (3 atoms): 141 s on 4 vCPUs (AMD EPYC).", "a repeat of a neutral's Hartree–Fock orbitals, in PySCF (3 atoms): 6 s on 16 vCPUs (AMD EPYC).", "ωB97X-D3(BJ) single points of a neutral and its cation, with the neutral's Hartree–Fock orbitals and G0W0 levels, in PySCF (3 atoms): 30 s on 4 vCPUs (AMD EPYC)."]}